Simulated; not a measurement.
{"formula": "CsTmZnSe3", "space_group": "Cmcm", "property": "orbital make-up of the electronic states", "method": {"name": "r²SCAN+rVV10, with Löwdin's projections of the states", "program": "our DFT code", "known_error": "In our tests on 61 crystals, our DFT code and VASP agreed within 0.05 eV on a centre and 1 point on a share nine times in ten, but another choice of orbitals often changes a share by 10 to 60% of itself, and typically moves a centre by 0.1 eV, or by 0.3 for an early metal's d and 0.7 for a metal's p."}, "notes": ["Our DFT code projects the states on free atoms' orbitals, made orthogonal by Löwdin's method, and our own script averages over energy, so counts and shares are approximate.", "A shell's centre is the mean energy of the middle 80% of its filled states, over all its element's atoms, and its marks are the means around their 10% and 90% points. Its count includes its share of the bonds, so a formally empty shell has one too.", "In our tests against measurement (in arXiv:1505.05245 and arXiv:2007.11150), r²SCAN put the d states of Zn and Cd 1.6 to 3.2 eV too high.", "Energies are from the valence-band top, and states are counted down to −17 eV. A shell may have gaps between its marks, so its centre is a mean and needn't be a level. Weight in a distant band can pull a mark far out, and the centre too.", "The shares of the highest filled and the lowest empty state are means over any states that are degenerate with them. Those within 0.3 eV can differ, since a flatter band nearby can outweigh that state.", "The rest of the states lies in shells that aren't named, such as most elements' outer s, or in no orbital, as between the atoms. Most metals' empty p shells aren't projected on, so their neighbours' counts and shares take in part of that weight.", "The empty d shell of Cs isn't projected on, so the other atoms' shares take in part of that weight.", "The d shell of Tm is wide enough to take in part of the neighbours' states, so its weight in the filled states can be too high.", "These states are calculated without spin–orbit coupling, which would split Cs 5p and Se 4p.", "The remaining notes are on the crystal's structure and ground state.", "Tm is calculated as trivalent, with its 4f electrons held in the core, so their moment and levels are left out. Its PAW file is pslibrary's, regenerated with an added f projector that was set by agreement with VASP.", "Tm's empty 4f level may really lie below the conduction band, and narrow the gap.", "The gap in r²SCAN+rVV10 is usually too narrow, unless a real 4f level lies inside it."], "structure": {"cell": {"a": 4.08, "b": 15.806, "c": 10.761}, "sites": [["Cs", "4c", 0, 0.2583, 0.25], ["Tm", "4a", 0, 0, 0], ["Zn", "4c", 0, 0.5407, 0.25], ["Se", "4c", 0, 0.946, 0.25], ["Se", "8f", 0, 0.3822, 0.5556]], "relaxed_in": "r²SCAN+rVV10", "starting_structure": "a measured one from the Crystallography Open Database"}, "values": {"filled_shells": {"Cs 5p": {"electrons_per_atom": 6.0, "centre_eV": -8.0, "lower_mark_eV": -8.4, "upper_mark_eV": -7.7}, "Tm 5d": {"electrons_per_atom": 1.9, "centre_eV": null, "lower_mark_eV": null, "upper_mark_eV": -1.2}, "Zn 3d": {"electrons_per_atom": 10.0, "centre_eV": -6.46, "lower_mark_eV": -6.6, "upper_mark_eV": -6.3}, "Se 4p": {"electrons_per_atom": 4.9, "centre_eV": -1.87, "lower_mark_eV": -4.0, "upper_mark_eV": -0.6}}, "shares_within_0.3_eV_of_the_valence_band_top_percent": {"Se 4p": 94, "Zn 3d": 2, "Tm 5d": 2, "the rest": 2}, "shares_within_0.3_eV_of_the_conduction_band_bottom_percent": {"Tm 5d": 62, "Se 4p": 9, "the rest": 29}, "shares_of_the_highest_filled_state_percent": {"Se 4p": 97, "Zn 3d": 2, "the rest": 1}, "shares_of_the_lowest_empty_state_percent": {"Tm 5d": 65, "Se 4p": 6, "the rest": 28}}, "ground_state": {"method": "r²SCAN+rVV10", "program": "our DFT code", "energy_above_hull_meV_per_atom": 0, "magnetic_order_without_4f_moments": "none"}, "notes_on_the_results": {"notes": ["Part of Tm 5d lies far down, among the s bands, which pull its lower mark down to −11.9 eV, and can pull its centre too, which comes out at −3.34 eV, so neither is given as a value.", "The highest energy at which Cs 5p holds most of the states is −7.63 eV, and the next band begins 1.00 eV above that."]}, "run_times": {"this_property": ["Our DFT code, r²SCAN+rVV10 single point with density of states (12 atoms, 147 k-points, 1,176-point k-mesh for the density of states): 50 s on 16 vCPUs (AMD EPYC)."]}}